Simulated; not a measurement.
{"title": "A matched pair for the selective deposition of Ru: RuO₄, with aniline as the inhibitor, on Ru(0001) and on SiO₂", "precursor": "RuO₄ [ruthenium tetroxide]", "inhibitor": "aniline", "co-reactant": "H₂ [hydrogen]", "series": ["Selective deposition: each precursor, after aniline, on two surfaces. The first is bare Ru(0001), and the second is amorphous SiO₂ with 4.1 OH per nm²", "Selective deposition: RuO₄ [ruthenium tetroxide], after each inhibitor, on two surfaces. The first is bare Ru(0001), and the second is amorphous SiO₂ with 4.1 OH per nm²"], "method": "Plane-wave PAW DFT, on periodic slabs. Learned potentials quenched any glass and proposed the poses and paths, and r²SCAN+rVV10 refined the lowest, so it gives the structures, bond lengths and charges. The other functionals' energies are single points on those structures, with hybrids only where the slab has a gap. A lower pose or path may exist, and only a few sorts of first reaction were searched. On a layer those were up to three sorts at what is left of the surface, and one attack on the inhibitor.", "known_errors": "Such calculations failed our test of whether they predict a measured selectivity. A kinetic rule, which we fixed beforehand, turned their energies into a call of growth on one surface, on the other, or with no selectivity. It was right for 22 of 50 published cases (44%), where always saying “no selectivity” is right for 25. Of the 25 selective cases it got 6 and had 3 backwards, and it called 9 of the other 25 selective. Where all the functionals agreed it was right for 19 of 38. On 24 further cases it got 11, as does that same guess. This tests the slabs, the energies and that rule together, and says nothing of any one energy's accuracy. The simpler comparisons of rates that are given here weren't tested themselves, and neither they nor the methods' agreement should be read as a forecast of whether or where a film grows. Each surface is one small, ideal patch, which is taken to stay as it is. A rate is that of the most reactive site that was found, however scarce, so a face with few such sites can seem as reactive as one with many. Steps, grain boundaries, dirt, later reactions, the precursor's decomposition in the gas and the growth of nuclei are left out, so a ratio of first steps' rates isn't a film's selectivity. This method's transition states missed our check against measurements: r²SCAN+rVV10 put 18 of 19, mostly of small molecules on silicon and metals, lower against the gas than experiments do, and was off by 0.38 eV on average (76% of their mean size, or 3.7 decades in a rate at 250 °C), and rev-vdW-DF2 by 0.30 eV (59%). A second check judged r²SCAN+rVV10's mean errors by pass marks that we fixed beforehand. Its measurements are mostly of small molecules, and its desorptions mostly of weakly bound ones, near 200 K. The 55 free-energy barriers to desorption from metals were 22% off, mostly too high, which passes, but is no better than guessing one value for all (rev-vdW-DF2 was 30% off, mostly too low, and misses). Without Au and Ag r²SCAN+rVV10's error is 32%, which would miss. The 31 on bare oxides and graphite were 18% off, which passes (rev-vdW-DF2 was 29% off, and misses). The 20 prefactors of desorption were 1.5 decades off, mostly too high, which only just passes, but is no better than guessing one value for all. The 16 free-energy barriers to a first reaction on metals were 26% off, mostly too low, which misses (rev-vdW-DF2 was 26% off, mostly too low, and misses). The 14 free-energy barriers to a layer's decomposition on metals were 51% off, mostly too high, which misses, and is no better than guessing one value for all (rev-vdW-DF2 was 50% off, and misses). The worst was four times too high, in a perfect layer that left its fragments no free site, and 3 more layers gave no value. The 10 chances that a precursor reacts at a collision were 4.2 decades off, too high in 8, which misses, and is no better than guessing one value for all (rev-vdW-DF2 was 4.0 decades off, too high in 8, and misses). About half of those references are our estimates from the dose that saturates a face, whereas the calculation is for its best site. The 12 chances that H₂ or CH₄ reacts at a collision with a metal were 1.6 decades off, too high in 12, which passes (rev-vdW-DF2 was 1.0 decades off, too high in 10, and passes). The 43 full layers' densities were 27% off, which misses. On metals the outcome was right for 42 of 43 molecules that react on heating, and 18 of 27 that leave whole, which misses. Another 5 of its slowest cases hadn't ended. No rate was checked for a precursor of Mo, Ru or Hf, on a native oxide, or for any precursor on a layer. The SiO₂ slab isn't in its lowest form. The values here count from the slab as it was prepared, unless they say otherwise.", "definitions": "Energies are electronic ones, in eV, with no zero-point term. A binding energy, a top and a reaction energy count from the surface and the molecule apart, and are negative where they lie lower. A reaction's top is its highest saddle, or what stands in for one, and its products may lie higher still. Its barrier is that top above the whole molecule's bound state, as it's given. No barrier was searched between that state and the gas or a path's start, so the desorption barrier is taken as the binding's size. A reaction's values are those of the site where its path was followed, and its product may lie lower at another. A table of the fastest reaction's rates takes each method's own fastest at each temperature. But on a layer each reaction's way in from the gas was followed too, and gives the top where it's the harder step. A layer's loss counts from the intact layer, with any co-reactant apart. It's that of one of the better-held molecules, so a weaker one may go sooner, and the last ones later. A method that has no value for it is given r²SCAN+rVV10's in the fates. Those and the uptakes are a freshly dosed layer's, before any co-reactant. A star marks what is bound to the surface, and ·H a molecule or ligand that has taken up a hydrogen.", "rates": {"about": "Rates are by transition-state theory, from each named method's energies on r²SCAN+rVV10's structures, with a value for each temperature. The spread is the range of the methods' logarithms. rev-vdW-DF2 and optB88-vdW are close kin, so their agreement shows little. Gases are ideal, with their translation, rigid rotation, symmetry number and spin. Calculated vibrations are r²SCAN+rVV10's harmonic ones, of the whole molecule and of the surface's light atoms that it engages. A small imaginary one counts as real, and any under 50 cm⁻¹ is raised to that. Vibrations from the clean face are r²SCAN+rVV10's harmonic ones for the same sort of state without the inhibitor, so they leave out any entropy that crowding takes. Estimated vibrations come from a rule of ours, which turns a gas's rigid motions into soft vibrations and is fitted to calculated ones, so their prefactors are only typical ones. On 919 calculated states, most of them outside that fit, it misses the free energy's thermal part by 12% on average (about 13-fold in a rate at 280 °C), and by far more with bulky ligands, so it's shifted to match a like calculated state where there is one. Every site is taken to cover 0.2 nm², to match the calculated one, to ignore its neighbours and to trap each molecule that strikes it while it's empty. Desorption follows from that by detailed balance. “At once” marks a constant over kT/h, about 10¹³ s⁻¹, where this theory fails and no spread is given. A reaction's rate is how fast an unreacted site is converted for good, if that were its only reaction. A product can fall back until its by-product leaves, or until a further step uses it up, which is assumed to take a second. Only the time that a site spends unreacted is counted, so a rate can exceed that step's. A reaction with no barrier, whose product lies below the bound molecule, is taken straight from the gas, with no wait as that molecule, so its rate is an upper limit. A layer's group that leaves as a molecule counts as lost only once it's in the gas. An H atom that splits off an arriving molecule on a metal is assumed not to return. The rate includes the wait for a molecule, so it can't exceed the collisions, and methods that all reach that limit may still differ on the barrier. Tunnelling, other conformers and a weakly bound molecule's free gliding are left out, so the spread isn't the whole error. These are single steps on an ideal face, and not rates of growth.", "celsius": [150, 250, 350], "pressures_Pa": {"precursor": 10, "inhibitor": 100, "co-reactant": 100}}, "surfaces": {"Ru(0001)": {"is": "bare Ru(0001)", "work_function_eV": {"r²SCAN+rVV10": 5.15}}, "SiO₂": {"is": "amorphous SiO₂ with 4.1 OH per nm²", "note": "This is one patch of 1.5 nm² of one glass, whose sites differ from each other and from other patches'. It has strained small rings, and hollows about 5 Å deep.", "slab's_band_edges_from_the_vacuum_eV": {"r²SCAN+rVV10": {"highest_filled": -8.15, "lowest_empty": -1.93}, "HSE06-D3(BJ)": {"highest_filled": -9.09, "lowest_empty": -1.75}}}}, "precursor_on_the_clean_surfaces": {"Ru(0001)": {"cell": "1.01 nm², 64 atoms before the gas, 3×3 k-points and 540 eV", "doubts": ["Some of these results are doubtful; see the notes after them."], "whole_molecule": {"held_by": "9 bonds between its O and the face's Ru and 1 bond between its Ru and the face's Ru", "shortest_distances_Å": {"its O to the face's Ru": 2.13, "its Ru to the face's Ru": 2.78}, "its_most_stretched_bond": "Ru–O, by 17%", "bader_charge_of_the_bound_molecule_e": -1.9, "binding_energy_eV": {"r²SCAN+rVV10": -4.76, "rev-vdW-DF2": -4.09, "optB88-vdW": -4.15, "spread": "0.67 eV (14%)"}, "vibrations": "calculated", "desorption": {"log10_prefactor_per_second_at_250_C": 16.8, "log10_rate_constant_per_second": {"r²SCAN+rVV10": [-39.2, -28.5, -21.2], "rev-vdW-DF2": [-31.1, -21.9, -15.7], "optB88-vdW": [-31.9, -22.5, -16.2], "spread": [8.1, 6.6, 5.5]}}}, "fastest_reaction_by_r²SCAN+rVV10_at_250_C": {"equation": "RuO₄ → RuO₃* + O*", "doubts": ["Some of these results are doubtful; see the notes after them."], "sort": "scission of its Ru–O bond", "lengths_at_its_top_Å": {"Ru–O, parting": 2.31}, "bader_charge_of_the_gas's_atoms_at_its_end_e": -2.4, "barrier_eV": "Its top lies below the bound state that is given.", "top_eV": {"r²SCAN+rVV10": -5.26, "rev-vdW-DF2": -4.54, "optB88-vdW": -4.56, "spread": "0.72 eV (14%)"}, "reaction_energy_eV": {"r²SCAN+rVV10": -5.64, "rev-vdW-DF2": -4.83, "optB88-vdW": -4.86, "spread": "0.81 eV (14%)"}, "vibrations": "calculated", "notes_on_the_results": {"doubts": ["One of its bonds parts where no saddle was located, so its saddle is that of another stage.", "Its reaction energy is that of a lower form of the product, to which no way was calculated."]}}, "log10_rate_of_the_fastest_reaction_per_site_per_second": {"r²SCAN+rVV10": [4.3, 4.3, 4.2], "rev-vdW-DF2": [4.3, 4.3, 4.2], "optB88-vdW": [4.3, 4.3, 4.2], "spread": [0.0, 0.0, 0.0]}, "notes_on_the_results": {"doubts": ["The search for poses also met a reacted state (RuO₄ → RuO₂* + O* + O*) at about -6.7 eV in r²SCAN+rVV10, below the bound molecule and every product on the surface that is given. No path to it is given, so the molecule may be held more firmly than these values and rates suggest.", "One of its paths starts from a minimum at about -5.3 eV in r²SCAN+rVV10, which lies below the bound molecule but wasn't counted as whole. A molecule that settles there is held more firmly, and may face higher barriers, than is given."]}}, "SiO₂": {"cell": "1.45 nm², 101 atoms before the gas, 1×1 k-points and 540 eV", "whole_molecule": {"held_by": "no bond or hydrogen bond, going by distances", "shortest_distances_Å": {"its Ru to the face's O": 3.24}, "bader_charge_of_the_bound_molecule_e": -0.02, "binding_energy_eV": {"r²SCAN+rVV10": -0.64, "rev-vdW-DF2": -0.49, "optB88-vdW": -0.7, "HSE06-D3(BJ)": -0.7, "ωB97M-V": -0.62, "spread": "0.21 eV (33%)"}, "vibrations": "calculated", "desorption": {"log10_prefactor_per_second_at_250_C": 15.2, "log10_rate_constant_per_second": {"r²SCAN+rVV10": [8.9, 10.1, 10.9], "rev-vdW-DF2": [10.6, 11.5, 12.1], "optB88-vdW": [8.2, 9.5, 10.4], "HSE06-D3(BJ)": [8.2, 9.6, 10.5], "ωB97M-V": [9.1, 10.3, 11.1], "spread": [2.4, 2.0, 1.7]}}}, "fastest_reaction_by_r²SCAN+rVV10_at_250_C": {"equation": "O–H* + RuO₄ → O–RuO₃(OH)*", "doubts": ["Some of these results are doubtful; see the notes after them."], "sort": "addition of the face's O–H to its oxo ligand", "lengths_at_its_top_Å": {"O–H, parting": 1.39, "H–O, forming": 1.07, "Ru–O, forming": 2.22}, "bader_charge_of_the_gas's_atoms_at_its_end_e": -0.1, "barrier_eV": {"r²SCAN+rVV10": 1.28, "rev-vdW-DF2": 1.2, "optB88-vdW": 1.24, "HSE06-D3(BJ)": 1.5, "ωB97M-V": 1.59, "spread": "0.39 eV (30%)"}, "top_eV": {"r²SCAN+rVV10": 0.64, "rev-vdW-DF2": 0.71, "optB88-vdW": 0.53, "HSE06-D3(BJ)": 0.81, "ωB97M-V": 0.97, "spread": "0.44 eV (69%)"}, "reaction_energy_eV": {"r²SCAN+rVV10": 0.51, "rev-vdW-DF2": 0.62, "optB88-vdW": 0.41, "HSE06-D3(BJ)": 0.64, "ωB97M-V": 0.67, "spread": "0.26 eV (51%)"}, "vibrations": "calculated", "log10_prefactor_per_second_at_250_C": 11.0, "notes_on_the_results": {"doubts": ["By r²SCAN+rVV10 at 250 °C its product mostly falls back, so its rate rests on the assumed further step, and would be higher if that is quicker."]}}, "log10_rate_of_the_fastest_reaction_per_site_per_second": {"r²SCAN+rVV10": [-19.1, -17.8, -16.9], "rev-vdW-DF2": [-20.4, -18.8, -17.7], "optB88-vdW": [-17.9, -16.8, -16.0], "HSE06-D3(BJ)": [-20.7, -19.1, -17.9], "ωB97M-V": [-21.1, -19.4, -18.2], "spread": [3.2, 2.6, 2.2]}}}, "inhibitor_on_the_clean_surfaces": {"Ru(0001)": {"cell": "1.01 nm², 64 atoms before the gas, 3×3 k-points and 510 eV", "whole_molecule": {"held_by": "3 bonds between its C and the face's Ru and 1 bond between its N and the face's Ru", "shortest_distances_Å": {"its C to the face's Ru": 2.15, "its N to the face's Ru": 2.21}, "its_most_stretched_bond": "C–C, by 4%", "bader_charge_of_the_bound_molecule_e": -0.29, "binding_energy_eV": {"r²SCAN+rVV10": -3.48, "rev-vdW-DF2": -3.03, "optB88-vdW": -2.75, "spread": "0.73 eV (21%)"}, "vibrations": "calculated", "desorption": {"log10_prefactor_per_second_at_250_C": 19.0, "log10_rate_constant_per_second": {"r²SCAN+rVV10": [-22.2, -14.3, -8.9], "rev-vdW-DF2": [-16.8, -10.0, -5.3], "optB88-vdW": [-13.5, -7.2, -3.0], "spread": [8.7, 7.1, 5.9]}}}, "fastest_reaction_by_r²SCAN+rVV10_at_250_C": {"equation": "aniline → NHPh* + H*, by N–H scission", "doubts": ["Some of these results are doubtful; see the notes after them."], "sort": "scission of its N–H bond", "lengths_at_its_top_Å": {"N–H, parting": 1.45}, "bader_charge_of_the_gas's_atoms_at_its_end_e": -1.01, "barrier_eV": {"r²SCAN+rVV10": 0.95, "rev-vdW-DF2": 0.91, "optB88-vdW": 0.94, "spread": "0.04 eV (4%)"}, "reaction_energy_eV": {"r²SCAN+rVV10": -3.47, "rev-vdW-DF2": -3.03, "optB88-vdW": -2.73, "spread": "0.74 eV (21%)"}, "vibrations": "calculated and estimated", "log10_prefactor_per_second_at_250_C": 13.3, "notes_on_the_results": {"doubts": ["By r²SCAN+rVV10 at 250 °C its H could return within a second, so its rate holds only if that H is carried off.", "Its reaction energy is that of a lower form of the product, to which no way was calculated."]}}, "log10_rate_of_the_fastest_reaction_per_site_per_second": {"r²SCAN+rVV10": [4.1, 5.3, 5.3], "rev-vdW-DF2": [4.6, 5.3, 5.3], "optB88-vdW": [4.2, 5.3, 5.3], "spread": [0.5, 0.0, 0.0]}, "other_reactions": [{"equation": "aniline → C₆H₆N* + H*, by C–H scission", "r²SCAN+rVV10": {"reaction_energy_eV": -3.14}}]}, "SiO₂": {"cell": "1.45 nm², 101 atoms before the gas, 1×1 k-points and 540 eV", "whole_molecule": {"held_by": "1 hydrogen bond between its N and the face's H", "shortest_distances_Å": {"its N to the face's H": 1.73}, "bader_charge_of_the_bound_molecule_e": 0.11, "binding_energy_eV": {"r²SCAN+rVV10": -1.13, "rev-vdW-DF2": -1.03, "optB88-vdW": -1.3, "HSE06-D3(BJ)": -1.16, "ωB97M-V": -1.17, "spread": "0.27 eV (24%)"}, "vibrations": "calculated", "desorption": {"log10_prefactor_per_second_at_250_C": 17.4, "log10_rate_constant_per_second": {"r²SCAN+rVV10": [5.1, 7.5, 9.0], "rev-vdW-DF2": [6.3, 8.5, 9.9], "optB88-vdW": [3.1, 5.8, 7.7], "HSE06-D3(BJ)": [4.7, 7.2, 8.8], "ωB97M-V": [4.7, 7.1, 8.7], "spread": [3.2, 2.7, 2.2]}}}, "fastest_reaction_by_r²SCAN+rVV10_at_250_C": {"equation": "OH* + aniline → NHPh* + H₂O", "doubts": ["Some of these results are doubtful; see the notes after them."], "sort": "condensation of its N–H with the face's O–H group", "lengths_at_its_top_Å": {"N–H, parting": 1.34, "O–H, parting": 1.34, "Si–N, forming": 1.85, "H–O, forming": 1.18}, "barrier_eV": {"r²SCAN+rVV10": 1.66, "rev-vdW-DF2": 1.54, "optB88-vdW": 1.68, "HSE06-D3(BJ)": 1.67, "ωB97M-V": 1.8, "spread": "0.26 eV (16%)"}, "desorption_barrier_of_the_by_product_eV": {"r²SCAN+rVV10": 0.5, "rev-vdW-DF2": 0.38, "optB88-vdW": 0.46, "HSE06-D3(BJ)": 0.39, "ωB97M-V": 0.47, "spread": "0.12 eV (24%)"}, "vibrations": "calculated", "log10_prefactor_per_second_at_250_C": 11.8, "notes_on_the_results": {"doubts": ["An approximate top stands in for its transition state, so its rate is rough.", "Its top is a saddle that a separate search of ours found, and wasn't converged again here."]}}, "log10_rate_of_the_fastest_reaction_per_site_per_second": {"r²SCAN+rVV10": [-6.4, -4.9, -4.1], "rev-vdW-DF2": [-5.8, -4.7, -4.0], "optB88-vdW": [-6.5, -3.6, -3.0], "HSE06-D3(BJ)": [-6.5, -4.7, -4.0], "ωB97M-V": [-8.1, -5.9, -5.0], "spread": [2.3, 2.3, 2.0]}, "other_reactions": [{"equation": "aniline → NHPh* + H*, by N–H scission, opening one of the face's Si–O bonds", "r²SCAN+rVV10": {"reaction_energy_eV": -0.46}, "notes_on_the_results": {"doubts": ["At 250 °C its product mostly falls back."]}}]}}, "inhibitor_layers": {"Ru(0001)": {"form": "a layer of C₆H₆N from aniline, held by N–Ru and C–Ru bonds (aniline → C₆H₆N* + ½ H₂)", "molecules_in_the_cell": 3, "molecules_per_nm2": 1.9, "height_Å": 2.6, "bonds_to_the_face": {"N–Ru": {"for_each_molecule": 1.0, "mean_Å": 2.14}, "C–Ru": {"for_each_molecule": 4.7, "mean_Å": 2.28}}, "share_of_the_face_hidden_from_above": 0.74, "widest_opening_from_above_Å": 3.6, "widest_opening_with_one_missing_Å": 6.8, "energy_of_adding_the_first_eV": {"r²SCAN+rVV10": -2.85, "rev-vdW-DF2": -2.47, "optB88-vdW": -2.26, "spread": "0.59 eV (21%)"}, "loss_by_H₂": {"equation": "C₆H₆N* + H₂ → aniline + H*", "doubts": ["Some of these results are doubtful; see the notes after them."], "top_eV": {"rev-vdW-DF2": -0.07, "optB88-vdW": 0.04}, "note": "In r²SCAN+rVV10 its top is crossed far faster than this, and the rate is set by the escape of what leaves.", "reaction_energy_with_the_by_product_adsorbed_eV": {"rev-vdW-DF2": -0.86, "optB88-vdW": -0.77}, "reaction_energy_with_the_by_product_in_the_gas_eV": {"r²SCAN+rVV10": 1.84, "rev-vdW-DF2": 1.58, "optB88-vdW": 1.45, "spread": "0.39 eV (21%)"}, "vibrations": "calculated", "log10_rate_per_molecule_per_second": {"r²SCAN+rVV10": [-14.5, -9.3, -6.3], "rev-vdW-DF2": [-10.7, -6.8, -4.2], "optB88-vdW": [-9.2, -5.6, -3.2], "spread": [5.3, 3.7, 3.1]}, "notes_on_the_results": {"doubts": ["The layer is crowded, in that its weakest molecule gains 0.5 eV less than a lone one in r²SCAN+rVV10. Any one molecule's loss can relieve that, so a fast loss may only thin the layer."]}}}, "SiO₂": {"form": "a layer of C₆H₆N from aniline, held by N–Si bonds, in place of some of the face's OH (aniline + OH* → C₆H₆N* + H₂O)", "molecules_in_the_cell": 5, "molecules_per_nm2": 3.4, "height_Å": 3.9, "bonds_to_the_face": {"N–Si": {"mean_Å": 1.7}}, "hydrogen_bonds": {"the face's O–H to its N": {"for_each_molecule": 0.2, "mean_Å": 1.78}, "its N–H to the face's O": {"for_each_molecule": 0.2, "mean_Å": 2.17}}, "share_of_the_face_hidden_from_above": 0.81, "widest_opening_from_above_Å": 3.2, "widest_opening_with_one_missing_Å": 4.3, "energy_of_adding_the_first_eV": {"r²SCAN+rVV10": 0.11, "rev-vdW-DF2": 0.12, "optB88-vdW": -0.07, "HSE06-D3(BJ)": -0.05, "ωB97M-V": 0.0, "spread": "0.19 eV (173%)"}, "notes_on_the_results": {"doubts": ["By r²SCAN+rVV10 this form wouldn't be taken up in 100 s at 100 Pa and then stay for a second, between 100 and 300 °C, so the layer may not form.", "At 200 °C, with the inhibitor at 100 Pa and what it gives off at 0.1 Pa, this layer's free energy is about 0.4 eV a cell above that of a layer of 1 molecule, by r²SCAN+rVV10 and a lone molecule's thermal terms. So it would fill only with more of the inhibitor, or less of that gas."]}}}, "precursor_on_a_full_layer": {"Ru(0001)": {"cell": "1.57 nm², with 139 atoms in the slab and its layer, 2×2 k-points and a cutoff of 540 eV", "not_searched": ["No further reaction was searched, since in the learned potential the precursor reacts freely with the face itself."], "whole_molecule": {"held_by": "bonding of its O to the face's Ru, bonding of its Ru to the face's Ru and hydrogen bonding of its O to an inhibitor's H", "shortest_distances_Å": {"its O to the face's Ru": 1.93}, "height_of_its_Ru_above_the_undisturbed_layer's_highest_heavy_atom_Å": 0.3, "bader_charge_of_the_bound_molecule_e": -1.76, "binding_energy_eV": {"r²SCAN+rVV10": -4.75, "rev-vdW-DF2": -4.12, "optB88-vdW": -4.22, "spread": "0.63 eV (13%)"}, "vibrations": "estimated", "desorption": {"log10_prefactor_per_second_at_250_C": 17.2, "log10_rate_constant_per_second": {"r²SCAN+rVV10": [-38.8, -28.1, -20.8], "rev-vdW-DF2": [-31.3, -22.0, -15.7], "optB88-vdW": [-32.5, -22.9, -16.5], "spread": [7.5, 6.1, 5.1]}}}, "fastest_reaction_by_r²SCAN+rVV10_at_250_C": {"equation": "RuO₄ → RuO₃* + O*", "doubts": ["Some of these results are doubtful; see the notes after them."], "sort": "scission of its Ru–O bond", "reaction_energy_eV": {"r²SCAN+rVV10": -6.0, "rev-vdW-DF2": -5.26, "optB88-vdW": -5.32, "spread": "0.74 eV (12%)"}, "vibrations": "from the clean face and estimated", "notes_on_the_results": {"doubts": ["No barrier was found on the path to its product, so its rate is an upper limit.", "That nothing hinders its way from the gas is the learned potential's finding alone."]}}, "log10_rate_of_the_fastest_reaction_per_site_per_second": {"r²SCAN+rVV10": [4.3, 4.3, 4.2], "rev-vdW-DF2": [4.3, 4.3, 4.2], "optB88-vdW": [4.3, 4.3, 4.2], "spread": [0.0, 0.0, 0.0]}, "other_reactions": [{"equation": "RuO₄ → its products* (Ru–O parted)", "doubts": ["Some of these results are doubtful; see the notes after them."], "r²SCAN+rVV10": {"reaction_energy_eV": -6.0}, "notes_on_the_results": {"doubts": ["No barrier was found.", "That nothing hinders its way from the gas is the learned potential's finding alone."]}}]}, "SiO₂": "It wasn't calculated, since this layer isn't shown to stay at any of these temperatures, by any of the methods."}, "precursor_on_a_layer_with_one_molecule_missing": {"Ru(0001)": {"cell": "1.57 nm², with 126 atoms in the slab and its layer, 2×2 k-points and a cutoff of 540 eV", "not_searched": ["No further reaction was searched, since in the learned potential the precursor reacts freely with the face itself."], "whole_molecule": {"held_by": "bonding of its O to the face's Ru and hydrogen bonding of its O to an inhibitor's H", "shortest_distances_Å": {"its O to the face's Ru": 1.95}, "height_of_its_Ru_above_the_undisturbed_layer's_highest_heavy_atom_Å": 0.6, "bader_charge_of_the_bound_molecule_e": -1.47, "binding_energy_eV": {"r²SCAN+rVV10": -4.7, "rev-vdW-DF2": -4.11, "optB88-vdW": -4.22, "spread": "0.59 eV (13%)"}, "vibrations": "estimated", "desorption": {"log10_prefactor_per_second_at_250_C": 17.7, "log10_rate_constant_per_second": {"r²SCAN+rVV10": [-38.1, -27.4, -20.2], "rev-vdW-DF2": [-31.1, -21.7, -15.4], "optB88-vdW": [-32.4, -22.8, -16.3], "spread": [7.0, 5.7, 4.8]}}}, "fastest_reaction_by_r²SCAN+rVV10_at_250_C": {"equation": "RuO₄ → its products* (Ru–O parted)", "doubts": ["Some of these results are doubtful; see the notes after them."], "sort": "the reaction of a pose as DFT relaxed it", "reaction_energy_eV": {"r²SCAN+rVV10": -5.93, "rev-vdW-DF2": -5.2, "optB88-vdW": -5.23, "spread": "0.73 eV (12%)"}, "vibrations": "estimated", "notes_on_the_results": {"doubts": ["No barrier was found on the path to its product, so its rate is an upper limit.", "That nothing hinders its way from the gas is the learned potential's finding alone."]}}, "log10_rate_of_the_fastest_reaction_per_site_per_second": {"r²SCAN+rVV10": [4.3, 4.3, 4.2], "rev-vdW-DF2": [4.3, 4.3, 4.2], "optB88-vdW": [4.3, 4.3, 4.2], "spread": [0.0, 0.0, 0.0]}, "other_reactions": [{"equation": "RuO₄ → RuO₃* + O*", "doubts": ["Some of these results are doubtful; see the notes after them."], "r²SCAN+rVV10": {"top_eV": -5.36, "reaction_energy_eV": -5.56}, "notes_on_the_results": {"doubts": ["Its saddle wasn't followed down to the reactants and the products."]}}]}, "SiO₂": "It wasn't calculated, since this layer isn't shown to stay at any of these temperatures, by any of the methods."}, "comparison": {"about": "These are calculated steps on ideal slabs, and no forecast of whether or where a film grows, even where the methods agree. A rule that we built on such steps called 22 of 50 published cases of selective deposition rightly (44%), where always saying “no selectivity” gets 25. What follows comes from the same states as the rates above. The precursor's uptake is how often an empty site gains it for at least a second. Where the bound molecule stays that long, every collision is assumed to count, less any that a calculated saddle before that state turns back. Otherwise it's the collisions times the chance of its likeliest reaction that leaves its central atom there. It has a range where a product can fall back or carry that atom off, or where the whole molecule, if it ignored its neighbours, would fill most sites but leaves within a second, as the further step that uses that state up takes a second or no time. Where r²SCAN+rVV10 has a by-product leave within that second, its calculated exit is the further step, and gives no range. By our own criterion the inhibitor stays where a lone molecule takes the layer's form within 100 s at 100 Pa, and then can't return to the gas within a second. A form that loses an H to a metal, or an acidic one to a bare metallic nitride's N or a metal's adsorbed O (whose hop to the metal is assumed), stays instead unless it's over 0.2 eV uphill in free energy, with that H adsorbed or gone as H₂ at 0.1 Pa, and always where we lack the H's energy. The layer is then taken to be complete, unless heat removes one of its molecules, or takes one over the top of a scission on a metal (other than a β hydrogen's), within a second, which may only thin it, and the precursor then has no rate. Nor has it where a form that wouldn't last crosses such a top, or loses one of two fragments other than H, sooner than it returns to the gas. Otherwise, where no form stays the surface is taken to be clean, though a few molecules may still break there, and where only another form does, whose layer wasn't calculated, the precursor has no rate. A layer is full by our own cut-off on what a further molecule gains, and a missing molecule's site is as it was before the inhibitor came. Further bonds, cross-links and reactions of a molecule's leftover ligands are left out, and only a few sorts of loss were searched. A form that has given off a by-product is assumed not to return, though on a hydroxylated oxide it might, by taking a neighbouring OH's proton.", "the_inhibitor's_fate": {"Ru(0001)": {"note": "These leave out its decomposition, which has no calculated rate.", "r²SCAN+rVV10": ["stays unless it decomposes", "stays unless it decomposes", "stays unless it decomposes"], "rev-vdW-DF2": ["stays unless it decomposes", "stays unless it decomposes", "stays unless it decomposes"], "optB88-vdW": ["stays unless it decomposes", "stays unless it decomposes", "stays unless it decomposes"]}, "SiO₂": {"r²SCAN+rVV10": ["reacts too slowly to stay", "reacts too slowly to stay", "reacts too slowly to stay"], "rev-vdW-DF2": ["reacts too slowly to stay", "reacts too slowly to stay", "reacts too slowly to stay"], "optB88-vdW": ["reacts too slowly to stay", "reacts too slowly to stay", "reacts too slowly to stay"], "HSE06-D3(BJ)": ["reacts too slowly to stay", "reacts too slowly to stay", "reacts too slowly to stay"], "ωB97M-V": ["reacts too slowly to stay", "reacts too slowly to stay", "reacts too slowly to stay"]}}, "log10_of_the_precursor's_uptake_on_Ru(0001)_over_that_on_SiO₂": {"without the inhibitor": {"r²SCAN+rVV10": ["11.3 to 23.4", "10.0 to 22.0", "9.1 to 21.1"], "rev-vdW-DF2": ["12.2 to 24.7", "10.7 to 23.1", "9.6 to 21.9"], "optB88-vdW": ["10.1 to 22.2", "9.0 to 21.1", "8.2 to 20.3"], "spread": [2.5, 2.0, 1.6]}}, "at_250_C": {"the inhibitor": "By r²SCAN+rVV10, on Ru(0001) the inhibitor stays unless it decomposes, and on SiO₂ it reacts too slowly to stay. On Ru(0001) one more molecule would still lower the free energy, by about 0.2 eV, so a real layer may be denser, and may block better. On Ru(0001) no rate is given for the layer's loss by heat. On SiO₂ the inhibitor would react in about 10^4.9 s, so a longer dose or a slightly lower barrier would leave some of it. On SiO₂ the inhibitor's own barrier is rough, as its top is no saddle. The film's own surface is like Ru(0001), so in this model further doses of the inhibitor would fare on the film as they do there.", "without the inhibitor": "By r²SCAN+rVV10, on Ru(0001) the precursor binds by 4.8 eV and stays, and is assumed to be taken up at every collision, which is an upper limit, as any barrier on its way in is left out. On SiO₂ the precursor is taken up by reacting (O–H* + RuO₄ → O–RuO₃(OH)*), at under 10^-10 s⁻¹, or at about 10^-6 s⁻¹ if that product, which can fall back, is used up at once. Its calculated uptake is at least tenfold faster on Ru(0001) by all 3 methods."}}, "run_times": {"about": "Measured hours of all the calculations that this pair draws on, most of which other records share. A card is a GPU.", "programs": ["dft", "dft", "PET-MAD-S 1.6.0", "simple-dftd3 1.7"], "r²SCAN+rVV10": {"core_hours": 952.62}, "rev-vdW-DF2": {"core_hours": 128.83}, "optB88-vdW": {"core_hours": 134.79}, "HSE06-D3(BJ)": {"core_hours": 2.69, "card_hours": 0.11}, "ωB97M-V": {"core_hours": 6.85, "card_hours": 0.21}, "searches, and other runs": {"core_hours": 352.35, "card_hours": 0.18}}}